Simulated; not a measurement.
{"formula": "TiO2", "space_group": "Pnma", "property": "dielectric response", "method": {"name": "r²SCAN perturbation theory, at 0 K", "program": "dft", "known_error": "In our tests against measurements, in r²SCAN, electronic permittivities over 5, in transition metals' compounds, were typically 16% too high (12 crystals), and static ones over 40 were from 6 to 130% too high, the largest worst (8, mostly measured at room temperature)."}, "notes": ["The indices and the reflectance, at normal incidence, hold well below the gap and above the vibrations, and the polarisability is by Clausius and Mossotti's relation. A single permittivity is a mean over directions, and the single index and the reflectance follow from the mean electronic permittivity. The principal indices are listed lowest first, and the birefringence is their spread.", "Tensors have x along a and y in the plane of a and b, and a Born tensor is that of the atom at its site's listed position, with a row for each direction of the field. An element's sites are numbered in the structure's order.", "The listed frequencies are harmonic, at Γ and transverse, with each degenerate set given once. Stability away from Γ wasn't calculated.", "The remaining notes are on the crystal's structure and ground state.", "A real form can lie above another if it is made at high pressure or temperature. DFT can also misrank two forms, as r²SCAN puts rutile above anatase, and hcp Co above bcc.", "The gap in r²SCAN is typically 20 to 30% too narrow, by our tests."], "structure": {"cell": {"a": 9.402, "b": 2.959, "c": 4.887}, "sites": [["Ti", "4c", 0.1365, 0.25, 0.0867], ["O", "4c", 0.2648, 0.25, 0.3785], ["O", "4c", 0.4736, 0.25, 0.7075]], "relaxed_in": "r²SCAN", "starting_structure": "a measured one from the Crystallography Open Database"}, "values": {"static_permittivity": 54.0, "electronic_permittivity": 5.73, "ionic_permittivity": 48.2, "refractive_index": 2.39, "principal_refractive_indices": [2.187, 2.367, 2.608], "birefringence": 0.421, "reflectance_below_the_gap": 0.169, "electronic_polarisability_Å3_per_formula_unit": 4.97, "static_permittivity_tensor": [[40.1, 0, 0], [0, 108, 0], [0, 0, 13.7]], "electronic_permittivity_tensor": [[5.6, 0, 0], [0, 6.8, 0], [0, 0, 4.78]], "born_charges_e": [{"site": "Ti", "mean": 5.67, "tensor": [[5.56, 0, 1.08], [0, 7.04, 0], [0.61, 0, 4.42]]}, {"site": "O1", "mean": -2.92, "tensor": [[-2.66, 0, -1.86], [0, -2.92, 0], [-1.99, 0, -3.19]]}, {"site": "O2", "mean": -2.75, "tensor": [[-2.9, 0, 0.4], [0, -4.12, 0], [0.07, 0, -1.24]]}], "infrared_active_frequencies_cm-1": [183, 204, 222, 303, 318, 395, 435, 438, 551, 554, 713, 789], "permittivity_that_each_adds": [32.9, 0.15, 8.11, 0.0, 2.53, 0.36, 0.85, 1.77, 0.41, 1.02, 0.02, 0.1], "other_optical_frequencies_cm-1": [58, 101, 124, 134, 202, 226, 254, 312, 341, 343, 350, 364, 410, 498, 509, 513, 516, 523, 613, 641, 864], "highest_polar_longitudinal_frequency_cm-1": 862}, "measured": ["Measured on TiO2 (rutile, P42/mnm): electronic permittivity 7.33 (low temperature).", "Measured on TiO2 (rutile, P42/mnm): electronic permittivity 7.37 (weighted mean over directions).", "Measured on TiO2 (rutile, P42/mnm): electronic permittivity 7 (single crystal, direction not clearly stated).", "Measured on TiO2 (rutile, P42/mnm): highest zone-centre phonon 826 cm⁻¹ (single crystal, B2g mode).", "Measured on TiO2 (P42/mnm): highest zone-centre phonon 828 cm⁻¹ (300 K, polarised Raman).", "Measured on TiO2 (rutile, P42/mnm): highest zone-centre phonon 24.78 THz (B2g mode, Raman scattering).", "Measured on TiO2 (phase not stated): refractive index 2.58.", "Measured on TiO2 (anatase, I41/amd): refractive index 2.52.", "Measured on TiO2 (anatase, I41/amd): refractive index 2.54 (at 589 nm, mean of principal indices).", "Measured on TiO2 (rutile, P42/mnm): size of the birefringence 0.287 (mean value).", "Measured on TiO2 (rutile, P42/mnm): size of the birefringence 0.287 (visible).", "Measured on TiO2 (phase not stated): static permittivity 85 (ceramic, 298 K).", "Measured on TiO2 (rutile, P42/mnm): static permittivity 85 (ceramic).", "Measured on TiO2 (rutile, P42/mnm): static permittivity 173 (single crystal, along the principal crystal axis)."], "ground_state": {"method": "r²SCAN", "program": "dft", "energy_above_hull_meV_per_atom": 57, "magnetic_order": "none"}, "notes_on_the_results": {"notes": ["Of the 48.2 that the ions add to the mean permittivity, 32.9 comes from the vibration at 183 cm⁻¹ (kinetic energy 62% O and 38% Ti) and 8.11 from that at 222 cm⁻¹ (74% O and 26% Ti). The polar vibrations' mean frequency, weighted by what each adds and taken over inverse squares, is 201 cm⁻¹.", "The lowest optical vibration's kinetic energy is 67% Ti and 33% O, and the highest one's 85% O and 15% Ti.", "The structure's symmetry forbids piezoelectricity.", "The remaining notes are on the crystal's structure and ground state.", "The crystal lies 57 meV per atom above another structure of this formula, a measured one (COD 7206075) in space group I4_1/amd."]}, "run_times": {"this_property": ["r²SCAN DFPT Γ-point phonons, permittivity and Born charges with their ground state (12 atoms, 64 k-points, further k-points of its own for the field's response): 17 s on 16 vCPUs (AMD EPYC).", "r²SCAN DFPT Γ-point phonons with their ground state (12 atoms, 270 k-points): 33 s on 16 vCPUs (AMD EPYC).", "Together these used 13 vCPU-minutes."]}}